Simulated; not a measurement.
{"formula": "Pd5SnBi", "space_group": "P4/mmm", "property": "Mössbauer parameters", "of": {"nucleus": "119Sn"}, "method": {"name": "r²SCAN", "program": "dft", "known_error": "In our tests its isomer shifts missed 27 measured ones by 0.12 mm/s on average, and its splittings were typically a quarter off, and too large for tin(II)."}, "notes": ["The parameters are for atoms at rest. Velocities are for the γ ray of 23.87 keV. The splitting has the sign of eQVzz, for the excited level's tabulated quadrupole moment Q of −132 mb (Stone, IAEA, INDC(NDS)-0833, 2021).", "The isomer shift is against CaSnO₃ or SnO₂, from the density at the nucleus by a straight line that is fitted to the measured shifts of 27 sites. How well it ranks similar crystals hasn't been tested.", "Spin–orbit coupling is left out, which can move the gradients at and beside Sn and Bi. In our tests it moved some heavy elements' by next to nothing, and Bi's in Bi₂Se₃ by over half."], "values": {"sites": {"Sn": {"isomer_shift_mm_per_s": 1.55, "quadrupole_splitting_mm_per_s": 0.21, "Vzz_1e21_V_per_m2": -2.54, "asymmetry": 0, "Vzz_axis": "along c"}}}, "structure": {"cell": {"a": 4.024, "c": 7.786}, "sites": [["Pd", "1a", 0, 0, 0], ["Pd", "4i", 0, 0.5, 0.2531], ["Sn", "1c", 0.5, 0.5, 0], ["Bi", "1b", 0, 0, 0.5]], "relaxed_in": "r²SCAN", "starting_structure": "a calculated one from the Open Quantum Materials Database"}, "ground_state": {"method": "r²SCAN", "program": "dft", "energy_above_hull_meV_per_atom": 34, "magnetic_order": "none"}, "notes_on_the_results": {"notes": ["By Löwdin's projections, Sn's valence shell holds 1.38 s and 2.61 p electrons, of which the p orbital along the axis of Vzz holds 0.92 electrons, and the two across it 0.85 each on average. These counts move charge from anions to cations, so they compare only between sites with like neighbours, and to about 0.03 electron. In our tests an imbalance of under 0.2 electron followed the gradient poorly. In a few test crystals an s electron was worth about +3.6 mm/s of shift, and a p electron −0.4."]}, "run_times": {"this_property": ["r²SCAN single point with electric field gradients (7 atoms, 3,150 k-points): 13 s on 16 vCPUs (AMD EPYC).", "r²SCAN single point with electric field gradients (7 atoms, 1,440 k-points): 20 s on 4 vCPUs (AMD EPYC).", "r²SCAN single point (7 atoms, 720 k-points): 16 s on 4 vCPUs (AMD EPYC).", "Together these used 5.9 vCPU-minutes."]}}